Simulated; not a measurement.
{"formula": "NiGa2VO6", "space_group": "C2/c", "property": "electric field gradients and quadrupole couplings", "method": {"name": "r²SCAN+U (U = 2.4 eV on Ni and 1 eV on V)", "program": "our DFT code", "known_error": "In our tests on 74 crystals, none a known magnet or with a U, 83 quadrupole couplings lay typically 10% from the measured ones, but small ones can be far off, and in four salts with nearly degenerate d orbitals Fe's Mössbauer splittings were mostly 1.6 to 3 times too large."}, "notes": ["The gradients are for atoms at rest. Vzz is the tensor's principal value of largest size. A coupling is the size of eQVzz/h, for the isotope's tabulated quadrupole moment Q (Stone, IAEA, INDC(NDS)-0833, 2021). A site's number counts its element's sites in the structure's order.", "The gradient at Ni is less sure than the known error says. In our repeats of gradients over 0.3 × 10²¹ V/m² that passed our other checks, our DFT code's and VASP's sizes differed by over a quarter at 17 of 48 sites of Ni and 12 of 44 of Ir, against 4% of all others.", "The gradients are those of the magnetic state, whose order, uneven filling of the orbitals or slight distortion can give a site a gradient or an asymmetry that the structure's symmetry forbids. Where it makes a site's atoms differ, the largest is given. An NQR line leaves out the hyperfine field of that order, which would split it.", "The remaining notes are on the crystal's structure and ground state.", "In our tests on oxides, the gap in r²SCAN with a U missed measured ones by 0.5 eV on average, and was about as often too wide as too narrow.", "r²SCAN+U can choose the wrong magnetic order, or give one to a crystal that really has none."], "caution": "Some of these results are doubtful; see the notes after them.", "values": {"sites": {"Ni": {"Vzz_1e21_V_per_m2": -1.11, "asymmetry": 0.63, "isotope": "61Ni", "quadrupole_coupling_size_MHz": 4.35, "highest_NQR_line_MHz": 2.32}, "Ga": {"Vzz_1e21_V_per_m2": -2.8, "asymmetry": 0.65, "Vzz_axis": "at 38° to its shortest bond (to O)", "isotope": "69Ga", "quadrupole_coupling_size_MHz": 11.6, "highest_NQR_line_MHz": 6.18}, "V": {"Vzz_1e21_V_per_m2": 1.73, "asymmetry": 0.9, "isotope": "51V", "quadrupole_coupling_size_MHz": 2.17, "highest_NQR_line_MHz": 0.425}, "O1": {"Vzz_1e21_V_per_m2": 5.3, "asymmetry": 0.77, "isotope": "17O", "quadrupole_coupling_size_MHz": 3.28, "highest_NQR_line_MHz": 0.901}, "O2": {"Vzz_1e21_V_per_m2": 4.94, "asymmetry": 0.45, "isotope": "17O", "quadrupole_coupling_size_MHz": 3.06, "highest_NQR_line_MHz": 0.884}, "O3": {"Vzz_1e21_V_per_m2": -9.26, "asymmetry": 0.17, "isotope": "17O", "quadrupole_coupling_size_MHz": 5.73, "highest_NQR_line_MHz": 1.71}}}, "structure": {"cell": {"a": 9.537, "b": 8.871, "c": 5.123, "beta": 99.75}, "sites": [["Ni", "4e", 0, 0.0873, 0.25], ["Ga", "8f", 0.1907, 0.4075, 0.3054], ["V", "4e", 0, 0.7407, 0.25], ["O", "8f", 0.104, 0.259, 0.0863], ["O", "8f", 0.1133, 0.0935, 0.6308], ["O", "8f", 0.1338, 0.4131, 0.6326]], "relaxed_in": "r²SCAN+U (U = 2.4 eV on Ni and 1 eV on V)", "starting_structure": "a calculated one from the Alexandria database"}, "ground_state": {"method": "r²SCAN+U", "program": "our DFT code", "energy_above_hull_meV_per_atom": 45, "magnetic_order": "antiferromagnetic"}, "notes_on_the_results": {"notes": ["By Löwdin's projections, Ga's p orbital along the axis of Vzz holds 0.44 electrons, and the two across it 0.42 each on average. These counts move charge from anions to cations, so they compare only between sites with like neighbours, and to about 0.03 electron. In our tests an imbalance of under 0.2 electron followed the gradient poorly.", "Where the asymmetry is near 1, Vzz's sign and axis say little.", "The remaining notes are on the crystal's structure and ground state.", "The electrons with a U may settle in several states, and this is the lowest that a search found in this cell."]}, "run_times": {"this_property": ["Our DFT code, r²SCAN+U single point with electric field gradients (40 atoms, 112 k-points, spin-polarised): 81 s on 16 vCPUs (AMD EPYC).", "Our DFT code, r²SCAN+U single point (40 atoms, 112 k-points, spin-polarised): 1.8 min on 16 vCPUs (AMD EPYC).", "Together these used 51 vCPU-minutes."]}}